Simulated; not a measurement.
{"formula": "LaAg", "space_group": "Pm-3m", "property": "the elastic constants, and the bulk, shear and Young's moduli", "method": {"name": "small strains, starting from the crystal as relaxed in MS2", "program": "VASP 6.6.1", "run_in": "MS2", "as_run": ["VASP strained the relaxed crystal, in MS2."], "in_general": "The cell is strained slightly along each independent direction, its atoms are relaxed, and the elastic constants are read from the stresses, in the ground state's own method and magnetic order. The moduli are Hill's means for a dense polycrystal at 0 K. They say how a perfect crystal gives at first, and nothing of when it yields or breaks. Our DFT code, VASP or ABINIT gives the forces and stresses, and our own scripts fit the constants to them. Outside our DFT code they also relax the atoms, and they correct VASP's stress for its cutoff."}, "notes": ["VASP strained the relaxed crystal, in MS2."], "structure": {"cell": {"a": 3.78}, "sites": [["La", "1a", 0, 0, 0], ["Ag", "1b", 0.5, 0.5, 0.5]], "relaxed_in": "MS2", "starting_structure": "a calculated one from the Materials Project"}, "values": {"bulk_modulus_in_GPa": 55, "shear_modulus_in_GPa": 16, "Young's_modulus_in_GPa": 44}, "notes_on_the_results": {"notes": ["Elastic constants in GPa (atoms relaxed under strains of about 2%): C₁₁ = 66.6, C₁₂ = 49.4, C₄₄ = 24.2.", "A polycrystal, by Hill's mean: bulk modulus 55.1 GPa, shear modulus 16.0 GPa, Young's modulus 43.8 GPa, Poisson's ratio 0.37."]}, "run_times": {"this_calculation": ["The learned potential PET-OMat, finite-difference Hessian to precondition DFT's relaxation, 2 runs (2 atoms): 1 s each on 4 vCPUs (Intel Xeon).", "VASP, MS2 relaxation in a fixed cell for the elastic constants, 2 runs (2 atoms, 22×22×22 k-mesh, 1 step): 3.2 to 5.0 min each on 32 vCPUs (AMD EPYC).", "Together these used 4.4 vCPU-hours."]}}